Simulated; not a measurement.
{"formula": "La2Pd3Ge2", "space_group": "C2/m", "property": "Bader charges", "method": {"name": "r²SCAN, with Bader's analysis of the density", "program": "our DFT code", "known_error": "In our tests on over 100 crystals, our DFT code's and VASP's mean charges of an element differed by 0.01 e in the median, and by about 0.3 e at most, in perchlorates, where our DFT code's match a calculation with all the electrons."}, "notes": ["Sites are numbered by element in the order of the structure's list, and are given only where an element's atoms differ by 0.05 e or more.", "A Bader charge is not an oxidation state: in a salt it's usually smaller, and in an alloy it also counts how the atoms share the space.", "Our own script averages the atoms' charges, and gives any maximum of the density on a bond between two like atoms of a non-metal or metalloid to those atoms.", "Electrons between the atoms, as in an electride, count as an atom's unless the density has a maximum there."], "structure": {"cell": {"a": 10.776, "b": 4.143, "c": 7.061, "beta": 113.21}, "sites": [["La", "4i", 0.3687, 0, 0.2361], ["Pd", "2a", 0, 0, 0], ["Pd", "4i", 0.1295, 0, 0.4308], ["Ge", "4i", 0.3473, 0, 0.7735]], "relaxed_in": "r²SCAN", "starting_structure": "a calculated one from the Alexandria database"}, "values": {"mean_charges_e": {"La": 1.46, "Pd": -0.67, "Ge": -0.45}, "charges_of_unlike_sites_e": {"Pd1": -0.57, "Pd2": -0.73}, "mean_basin_volumes_Å3": {"La": 21.9, "Pd": 20.7, "Ge": 19.5}}, "ground_state": {"method": "r²SCAN", "program": "our DFT code", "energy_above_hull_meV_per_atom": 88, "magnetic_order": "none"}, "run_times": {"this_property": ["Our DFT code, r²SCAN single point with Bader charges (7 atoms, 576 k-points): 39 s on 4 vCPUs (AMD EPYC)."]}}